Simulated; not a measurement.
{"formula": "ZnNiAu2O6", "space_group": "C2/c", "property": "Mössbauer parameters", "of": {"nucleus": "197Au"}, "method": {"name": "r²SCAN", "program": "dft", "known_error": "Those of linear gold(I) were 11 to 38% too small, and those of square-planar gold(III) up to 1.9 mm/s off, most of all where the measured one is near zero. These runs use the DFT code's usual PAW data, as the ground state did."}, "notes": ["The hyperfine field rests on the calculated magnetic order, leaves out its orbital and dipolar parts, which can be as large, and isn't given as a value. It has hardly been tested at this nucleus, and may be several times off.", "Spin–orbit coupling is left out, which can move the gradients at and beside Au. In our tests it moved some heavy elements' by next to nothing, and Bi's in Bi₂Se₃ by over half.", "The gradients are those of the magnetic state, whose order, uneven filling of the orbitals or slight distortion can give a site a gradient or an asymmetry that the structure's symmetry forbids.", "The remaining notes are on the crystal's structure and ground state.", "r²SCAN+U can choose the wrong magnetic order, or give one to a crystal that really has none."], "caution": "The crystal's structure or ground state is in some doubt; see the notes after the results.", "values": {"sites": {"Au": {"isomer_shift_mm_per_s": null, "quadrupole_splitting_mm_per_s": 0.77, "Vzz_1e21_V_per_m2": 6.92, "asymmetry": 0.53, "Vzz_axis": "at 86° to its shortest bond (to O)", "contact_hyperfine_field_T": null}}}, "structure": {"cell": {"a": 9.959, "b": 9.47, "c": 4.915, "beta": 89.96}, "sites": [["Zn", "4e", 0, 0.1064, 0.25], ["Ni", "4e", 0, 0.5954, 0.25], ["Au", "8f", 0.2484, 0.3516, 0.2349], ["O", "8f", 0.1064, 0.4446, 0.4351], ["O", "8f", 0.1131, 0.0576, 0.5565], ["O", "8f", 0.1118, 0.255, 0.9869]], "relaxed_in": "r²SCAN+U (U = 2.4 eV on Ni)", "starting_structure": "a calculated one from the Alexandria database"}, "ground_state": {"method": "r²SCAN+U", "program": "dft", "energy_above_hull_meV_per_atom": 163, "magnetic_order": "ferrimagnetic"}, "notes_on_the_results": {"notes": ["The parameters are for atoms at rest. Velocities are for the γ ray of 77.3 keV. They are calculated without the U, on the structure and in the magnetic order that r²SCAN+U gave. The splitting has the sign of eQVzz, for the ground level's tabulated quadrupole moment Q of +547 mb (Stone, IAEA, INDC(NDS)-0833, 2021).", "At Au the isomer shift comes out as +1.47 mm/s.", "At Au the calculation gives a contact hyperfine field of size 3.4 T.", "By Löwdin's projections in the DFT code, Au's d orbitals hold 8.91 electrons, and dxy + dx²−y² − (dxz + dyz)/2 − dz² is −0.68, with z along the axis of Vzz. These counts move charge from anions to cations, so they compare only between sites with like neighbours, and to about 0.03 electron. A positive imbalance makes Vzz more positive, but uneven p orbitals, which aren't counted, often outweigh it.", "The isomer shift is against a source in Pt, from the density at the nucleus by a straight line that is fitted to the measured shifts of 12 sites. It misses those by nearly a fifth of their range, so the shift isn't given as a value.", "The remaining notes are on the crystal's structure and ground state.", "The electrons with a U may settle in several states, and this is the lowest that a search found in this cell.", "The crystal comes out as a metal with its U, which suits insulators: a U favours moments, and an order of charges or orbitals that would open a gap can be missed."]}, "run_times": {"this_property": ["r²SCAN single point with electric field gradients (20 atoms, 784 k-points, spin-polarised): 3.3 min on 16 vCPUs (Intel Xeon).", "r²SCAN single point with electric field gradients on a coarser k-mesh as a check (20 atoms, 384 k-points, spin-polarised): 56 s on 16 vCPUs (Intel Xeon).", "r²SCAN single point (20 atoms, 48 k-points, spin-polarised): 46 s on 4 vCPUs (AMD EPYC).", "r²SCAN single point, 2 runs (20 atoms, 384 k-points, spin-polarised): 69 s to 1.9 min each on 16 vCPUs (AMD EPYC).", "Together these used 2.0 vCPU-hours."]}}